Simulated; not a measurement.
{"formula": "CaB5O7F3", "space_group": "Cmc2_1", "property": "elastic stiffness", "method": {"name": "r²SCAN, from the stresses under strains of about 1% with the atoms relaxed, at 0 K", "program": "dft", "known_error": "In our tests of r²SCAN on semiconductors and insulators without moments, the bulk modulus was typically 6% from the measured one (167 crystals), and the shear modulus 4%, mostly too high (57)."}, "notes": ["The constants are the independent ones, in Voigt's notation, with x along a and y in the plane of a and b.", "The first three moduli are a polycrystal's, as Hill's means of Reuss's and Voigt's bounds, and they give the sound speeds and the Debye temperature. The hydrostatic bulk modulus is a single crystal's, in the limit of zero pressure. The minimum conductivity is Cahill's estimate of what vibrations alone would carry in the same solid fully disordered, at high temperature, and isn't the crystal's.", "An elastically stable crystal can still have unstable vibrations.", "The remaining notes are on the crystal's structure and ground state.", "The gap in r²SCAN is typically 20 to 30% too narrow, by our tests."], "caution": "Some of these results are doubtful; see the notes after them.", "structure": {"cell": {"a": 9.895, "b": 8.38, "c": 7.947}, "sites": [["Ca", "4a", 0, 0.2393, 0], ["B", "4a", 0, 0.1726, 0.3772], ["B", "8b", 0.1338, 0.3618, 0.5769], ["B", "8b", 0.2362, 0.2328, 0.3245], ["O", "4a", 0, 0.3119, 0.4978], ["O", "8b", 0.1158, 0.1748, 0.2691], ["O", "8b", 0.1441, 0.2936, 0.7436], ["O", "8b", 0.2449, 0.3172, 0.4703], ["F", "4a", 0, 0.0317, 0.4782], ["F", "8b", 0.1304, 0.4685, 0.0884]], "relaxed_in": "r²SCAN", "starting_structure": "a calculated one from the Open Quantum Materials Database"}, "values": {"bulk_modulus_GPa": 48.9, "shear_modulus_GPa": 40.8, "young_modulus_GPa": 95.7, "poisson_ratio": 0.17, "elastically_stable": true, "elastic_constants_GPa": {"C11": 197, "C12": 9.4, "C13": 16.8, "C22": 107, "C23": 17.0, "C33": 77.2, "C44": 23.0, "C55": 94.8, "C66": 17.0}, "density_g_per_cm3": 2.65, "hydrostatic_bulk_modulus_GPa": 46.0, "bulk_modulus_bounds_GPa": [46.0, 51.9], "shear_modulus_bounds_GPa": [32.1, 49.4], "universal_anisotropy_index": 2.8, "bulk_over_shear_modulus": 1.2, "young_moduli_along_x_y_z_GPa": [193, 103, 73.3], "linear_compressibilities_along_x_y_z_per_TPa": [3.84, 7.37, 10.5], "longitudinal_sound_speed_km_per_s": 6.24, "transverse_sound_speed_km_per_s": 3.92, "mean_sound_speed_km_per_s": 4.32, "debye_temperature_K": 591, "minimum_lattice_thermal_conductivity_W_per_m_K": 1.7}, "ground_state": {"method": "r²SCAN", "program": "dft", "energy_above_hull_meV_per_atom": 0, "magnetic_order": "none"}, "notes_on_the_results": {"notes": ["The crystal is so anisotropic that its polycrystal's shear modulus, and what follows from that, is only a rough guide."]}, "run_times": {"this_property": ["r²SCAN relaxation in a fixed cell for the elastic constants, 7 runs (32 atoms, 60 k-points): from 16 s (4 steps) to 44 s (8 steps) on 16 vCPUs (AMD EPYC), summing to 3.2 min."]}}